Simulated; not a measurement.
{"formula": "YCuZn", "space_group": "P-62m", "property": "relaxed structure and formation energy", "method": {"name": "r²SCAN", "program": "dft", "known_error": "On alloys and other crystals with few anions or none in our tests, it missed measured formation enthalpies by 0.05 eV per atom and volumes by 1.5% on average. Its competing phases and elements may have used any of our builds. Put on one zero, their energies agreed within 0.13 meV per atom in nine of ten, but about one magnetic run in fifty ended in another state."}, "notes": ["A learned potential took the relaxation's first steps, and DFT finished it. No distortion of lower symmetry was looked for, except any that an order of spins or orbitals brings, so the crystal may be unstable against one.", "The hull is built from a list of measured and predicted phases of these elements, in the same method. Most of those were relaxed by a learned potential and then loosely by DFT, which in a few left the potential's cell as it was.", "In our tests the cohesive energies of 22 transition metals missed by 0.4 eV per atom on average, and a compound carries its elements' errors in proportion.", "The states at the Fermi level are averaged over about 0.1 eV.", "A label such as Cu1 counts that element's sites, in the structure's order.", "The formation energy is relative to hcp Y (ferromagnetic in r²SCAN, unlike the real metal; the moments lower that metal by about 40 meV per Y atom), fcc Cu and hcp Zn.", "Our list of phases has no other structure of this formula, so none was compared."], "values": {"formation_energy_eV_per_atom": -0.34, "energy_above_hull_meV_per_atom": 8, "cohesive_energy_eV_per_atom": 3.5, "band_gap_eV": 0.0, "states_at_fermi_level_per_eV_per_atom": 0.6, "unenhanced_sommerfeld_coefficient_mJ_per_K2_per_mol_of_atoms": 1.41, "density_g_per_cm3": 6.5, "volume_Å3_per_atom": 18.55, "magnetic_order": "none", "dimensions_of_bonding": 3, "is_polar": false, "nearest_neighbours_Å": {"Cu–Zn": 2.56, "Y–Cu": 2.88}, "neighbours": {"Y": "5 Cu (4 at 2.88 and 1 at 2.91 Å), 6 Zn (2 at 3.13 and 4 at 3.19 Å) and 4 Y at 3.68 Å", "Cu1": "6 Zn at 2.56 Å and 3 Y at 2.91 Å", "Cu2": "3 Zn at 2.75 Å and 6 Y at 2.88 Å", "Zn": "4 Cu (2 at 2.56 and 2 at 2.75 Å), 2 Zn at 2.90 Å and 6 Y (2 at 3.13 and 4 at 3.19 Å)"}, "shortest_distances_of_other_pairs_Å": {"Cu–Cu": 3.89}, "lowest_mixture_of_other_formulas": [{"formula": "YCu2", "space_group": "Imma", "share_of_atoms": 0.5, "formation_energy_eV_per_atom": -0.244, "structure_is_from": "the Materials Project"}, {"formula": "YZn2", "space_group": "Imma", "share_of_atoms": 0.5, "formation_energy_eV_per_atom": -0.453, "structure_is_by_analogy": true}], "energy_above_that_mixture_meV_per_atom": 8}, "structure": {"cell": {"a": 7.043, "c": 3.885}, "sites": [["Y", "3f", 0.4133, 0, 0], ["Cu", "1a", 0, 0, 0], ["Cu", "2d", "1/3", "2/3", 0.5], ["Zn", "3g", 0.7625, 0, 0.5]], "relaxed_in": "r²SCAN", "before_relaxation": {"source": "a calculated one from the Alexandria database", "space_group": "P-62m", "cell": {"a": 7.259, "c": 3.755}, "sites": [["Y", "3f", 0.4096, 0, 0], ["Cu", "1a", 0, 0, 0], ["Cu", "2d", "1/3", "2/3", 0.5], ["Zn", "3g", 0.7517, 0, 0.5]]}}, "notes_on_the_results": {"notes": ["The relaxed crystal is itself among the listed phases, one built by analogy with a form of YMgCu.", "No lower state came from starting with parallel or opposed spins."]}, "run_times": {"relaxation_and_ground_state": ["The learned potential PET-MAD, first guess at the structure, which DFT may not use (9 atoms): 11 s on 4 vCPUs (AMD EPYC).", "r²SCAN single point, 11 runs: from 9 s (9 atoms, 225 k-points, light settings) to 42 s (18 atoms, 5×5×5 k-mesh, spin-polarised, light settings) on 4 vCPUs (AMD EPYC), summing to 4.1 min.", "r²SCAN single point, 3 runs (18 atoms, spin-polarised, light settings): from 26 s (180 k-points) to 33 s (162 k-points) on 16 vCPUs (AMD EPYC), summing to 86 s.", "r²SCAN relaxation (9 atoms, 270 k-points, 4 steps): 26 s on 4 vCPUs (AMD EPYC).", "r²SCAN relaxation (9 atoms, 637 k-points, 5 steps): 13 s on 16 vCPUs (AMD EPYC).", "r²SCAN single point with band energies (9 atoms, 360 k-points, bands at 144 k-points): 13 s on 16 vCPUs (AMD EPYC).", "Together these used 49 vCPU-minutes."]}}